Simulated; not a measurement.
{"material": "amorphous Tb₂O₃ on monolayer WSe₂", "family": "amorphous insulators on monolayer channels", "design": {"channel": "WSe2", "host": "Tb", "guest": null, "share": 0.1, "nitrogen": 0}, "what": "one periodic stack of amorphous Tb₂O₃ and monolayer WSe₂, with two interfaces", "formula": "Tb46W12H8O73Se24", "method": "A stack is periodic, with one perfect trigonal prismatic sheet of 12 formula units between the two faces of a film of the insulator. The film was melted and quenched alone by the learned potential PET-MAD, with every mass set to 25 u, and four hydrogens on each face, which extra anions balance (two H₂O in an oxide). Restraints kept it within 21 Å, the anions apart, and each hydrogen on an anion near its face. That potential, with D3's dispersion, laid the sheet on the film and set the stack's height. Then r²SCAN+rVV10 relaxed its atoms for up to about eight steps at Γ, and r²SCAN at one other k-point lined up the sheet and the film's middle by the potentials at their atoms. The insulator's edges are medians over 6 cells of the glass alone, which PET-MAD quenched and r²SCAN relaxed. They are from PBE0 with 1/ε∞ of exact exchange, in one snapshot of PET-MAD's zero-point and 300 K vibrations. The sheet is cut from the 2H crystal, as r²SCAN+rVV10 relaxes that. Its edges are the free sheet's in HSE06, each moved as spin–orbit coupling moves r²SCAN's. The code is our DFT code, but for the crystal, the spin–orbit shifts and the glass's ε∞, which are VASP's.", "check_against_measurements": {"summary": "This method failed its check, against 20 barriers for holes by photoemission on MoS₂ and WS₂ of one or more layers. A change of insulator was 1.31 eV off (root mean square), where 0.5 was allowed and predicting no change gives 1.28. The values were 1.0 eV off, and the worst, one each of TiO₂ and ZnO, 2.5 eV. Three changes of channel on silica were 0.95 eV off, against 0.57. Six conduction edges by internal photoemission were from 0.4 eV too low to 1.4 eV too high. These figures are from before hydrogen was tethered to the anions in the melt. The channel's gap, which the barrier for electrons subtracts, is unchecked, as are the density, the permittivity and the bonds.", "properties": {}}, "known_limit": "Where our DFT code holds a lanthanide's 4f shell in the core, it uses pslibrary's PAW files with an added f projector. That projector was set by agreement with VASP, so a repeat in VASP isn't wholly independent.", "caveats": ["The barriers rest on the dipoles of the film's faces, which the potential and the assumed amount of hydrogen set, and the standard errors leave that out. The potential feels no long-range field, and nothing keeps a film unpolarised. So a stack's barriers are for the film's middle, between faces whose own can differ by 2 eV. An insulator that is grown on a sheet may meet it quite differently, and its screening of the sheet's gap isn't included.", "A stack has a gap if r²SCAN gives it over 0.3 eV at its one k-point. The others are averaged in, and the mean is unsound if they are the majority.", "The learned potential treated Tb as Y. DFT has Tb with its 4f shell in the core, so the edges leave out any 4f levels.", "By our own rule, a cell is partly crystallised if its cations' strongest Bragg peak is over half a perfect crystal's. Glassy ones have 0.15 to 0.4 of it, and some lie between.", "The hybrid's gaps of these glasses can miss those of real films by about 2 eV either way. Silica's is 9.9 eV against a measured 8.9 (Afanas'ev and Stesmans, 2000).", "The quick quench leaves defects in some films, such as molecules of water, or silicon with under four anions."], "this_stack": {"electron_barrier_ev": 2.56, "hole_barrier_ev": 0.836, "r2scan_gap_at_one_k_point_ev": 1.645}, "mean_of_all_stacks": {"electron_barrier_ev": 2.622, "hole_barrier_ev": 0.774, "percent_with_a_gap": 100.0}, "partly_crystallised": false, "strongest_bragg_peak_of_the_cations": 0.321, "closest_pair_across_without_hydrogen": {"atoms": "Se–O", "angstrom": 2.9}, "hydrogens_on_no_anion": 0, "oxygens_with_two_or_more_hydrogens": 0, "quench_ps": 14.4, "structure_from_learned_potential": {"lattice_angstrom": [[11.424, 0.0, 0.0], [-5.712, 9.894, 0.0], [0.0, 0.0, 25.606]], "sites_fractional": [["W", 0.1756, 0.6751, 0.065], ["Se", 0.842, 0.3405, 0.0004], ["Se", 0.8455, 0.3425, 0.1301], ["W", 0.3416, 0.0068, 0.0668], ["Se", 0.0086, 0.6746, 0.0006], ["Se", 0.0094, 0.6736, 0.1305], ["W", 0.1757, 0.1736, 0.0666], ["Se", 0.8423, 0.8399, 0.0008], ["Se", 0.8421, 0.84, 0.1312], ["W", 0.3422, 0.5047, 0.0654], ["Se", 0.0099, 0.1725, 0.0008], ["Se", 0.0088, 0.1745, 0.1309], ["W", 0.5092, 0.8397, 0.0658], ["Se", 0.1763, 0.5072, 0.0002], ["Se", 0.1766, 0.5087, 0.1284], ["W", 0.5089, 0.3417, 0.067], ["Se", 0.1765, 0.0074, 0.0011], ["Se", 0.1748, 0.0065, 0.132], ["W", 0.6773, 0.6728, 0.0661], ["Se", 0.3422, 0.338, 0.0011], ["Se", 0.3411, 0.3407, 0.1319], ["W", 0.8438, 0.0069, 0.0662], ["Se", 0.5099, 0.6707, 0.0016], ["Se", 0.5087, 0.6718, 0.1299], ["W", 0.6773, 0.1753, 0.0666], ["Se", 0.3434, 0.8422, 0.001], ["Se", 0.3424, 0.8392, 0.1304], ["W", 0.8423, 0.5078, 0.0656], ["Se", 0.5096, 0.175, 0.0032], ["Se", 0.5095, 0.1738, 0.1316], ["W", 0.0089, 0.8406, 0.0661], ["Se", 0.675, 0.5061, 0.0008], ["Se", 0.6767, 0.5073, 0.1317], ["W", 0.0093, 0.3397, 0.0649], ["Se", 0.6779, 0.0098, 0.0022], ["Se", 0.6757, 0.0064, 0.1307], ["Tb", 0.5709, 0.0032, 0.2742], ["Tb", 0.5531, 0.4531, 0.761], ["O", 0.2855, 0.6868, 0.7339], ["O", 0.5313, 0.4646, 0.5813], ["O", 0.7772, 0.4796, 0.5915], ["O", 0.4204, 0.5468, 0.7813], ["Tb", 0.9618, 0.9136, 0.6996], ["Tb", 0.707, 0.5341, 0.5183], ["O", 0.5038, 0.1049, 0.6625], ["O", 0.9277, 0.5803, 0.8676], ["Tb", 0.4165, 0.3251, 0.4047], ["O", 0.8761, 0.2136, 0.6158], ["O", 0.841, 0.1653, 0.4118], ["Tb", 0.5543, 0.9829, 0.843], ["O", 0.547, 0.0076, 0.4673], ["O", 0.2548, 0.0869, 0.375], ["Tb", 0.285, 0.0581, 0.6526], ["O", 0.9554, 0.7135, 0.7359], ["O", 0.617, 0.7942, 0.4318], ["Tb", 0.1198, 0.681, 0.4718], ["O", 0.2983, 0.586, 0.8623], ["Tb", 0.6557, 0.0505, 0.6316], ["O", 0.3493, 0.6887, 0.4805], ["O", 0.6466, 0.1898, 0.5638], ["Tb", 0.6588, 0.6475, 0.3755], ["O", 0.624, 0.4896, 0.438], ["Tb", 0.531, 0.6687, 0.8479], ["Tb", 0.2035, 0.2231, 0.7387], ["O", 0.7025, 0.5125, 0.3312], ["O", 0.8722, 0.8749, 0.398], ["O", 0.1335, 0.8452, 0.8203], ["O", 0.27, 0.6234, 0.3237], ["O", 0.1095, 0.569, 0.5451], ["O", 0.367, 0.2709, 0.675], ["Tb", 0.9041, 0.7389, 0.8148], ["Tb", 0.5955, 0.1919, 0.739], ["O", 0.3633, 0.6041, 0.5873], ["Tb", 0.8427, 0.3757, 0.8303], ["Tb", 0.7565, 0.1706, 0.4879], ["O", 0.1969, 0.3954, 0.7001], ["Tb", 0.0691, 0.8818, 0.3895], ["Tb", 0.7343, 0.9656, 0.3721], ["Tb", 0.0967, 0.6424, 0.3414], ["O", 0.9897, 0.2877, 0.5107], ["O", 0.6373, 0.7736, 0.3188], ["O", 0.6783, 0.616, 0.8202], ["O", 0.245, 0.8234, 0.4065], ["Tb", 0.9278, 0.2779, 0.2932], ["O", 0.434, 0.0848, 0.2861], ["O", 0.3801, 0.2555, 0.7877], ["Tb", 0.2838, 0.4426, 0.3049], ["O", 0.1344, 0.5235, 0.4263], ["O", 0.2169, 0.8504, 0.5371], ["O", 0.7781, 0.0027, 0.5284], ["O", 0.5603, 0.8409, 0.9003], ["O", 0.8064, 0.3981, 0.484], ["O", 0.0878, 0.2573, 0.8003], ["O", 0.5225, 0.931, 0.3561], ["O", 0.532, 0.5763, 0.6861], ["O", 0.5869, 0.8404, 0.7961], ["O", 0.0755, 0.019, 0.6225], ["Tb", 0.3456, 0.4286, 0.6349], ["Tb", 0.2967, 0.0551, 0.822], ["O", 0.7132, 0.2496, 0.2502], ["Tb", 0.8763, 0.0903, 0.7831], ["O", 0.7545, 0.1525, 0.7181], ["O", 0.4228, 0.0484, 0.8864], ["O", 0.1784, 0.0094, 0.7302], ["O", 0.9928, 0.489, 0.6471], ["O", 0.4288, 0.5233, 0.374], ["O", 0.7768, 0.0701, 0.2978], ["O", 0.9105, 0.723, 0.5086], ["Tb", 0.2617, 0.7271, 0.5988], ["O", 0.5185, 0.8217, 0.2342], ["Tb", 0.784, 0.4401, 0.3993], ["O", 0.9833, 0.4293, 0.7675], ["O", 0.6375, 0.8563, 0.6591], ["Tb", 0.059, 0.3118, 0.4208], ["Tb", 0.4359, 0.0381, 0.5312], ["Tb", 0.5449, 0.8162, 0.5129], ["O", 0.4714, 0.8962, 0.5793], ["Tb", 0.4319, 0.0379, 0.398], ["Tb", 0.2006, 0.4887, 0.784], ["Tb", 0.9712, 0.3148, 0.692], ["O", 0.9241, 0.4332, 0.338], ["O", 0.9702, 0.6569, 0.4054], ["Tb", 0.8628, 0.5635, 0.6716], ["Tb", 0.3966, 0.7084, 0.3941], ["O", 0.5743, 0.2559, 0.3737], ["Tb", 0.0366, 0.8431, 0.5749], ["O", 0.8579, 0.7468, 0.6362], ["O", 0.1137, 0.3792, 0.2425], ["O", 0.2549, 0.3299, 0.4578], ["Tb", 0.2536, 0.1846, 0.5158], ["O", 0.7538, 0.1519, 0.8354], ["Tb", 0.2339, 0.4809, 0.5173], ["Tb", 0.5681, 0.3111, 0.6173], ["O", 0.982, 0.115, 0.7075], ["Tb", 0.5797, 0.3214, 0.2936], ["Tb", 0.4942, 0.7307, 0.7247], ["Tb", 0.9845, 0.1351, 0.5725], ["Tb", 0.9085, 0.4001, 0.5684], ["Tb", 0.8377, 0.8673, 0.4834], ["O", 0.0436, 0.0117, 0.515], ["O", 0.107, 0.8503, 0.312], ["Tb", 0.6469, 0.6907, 0.618], ["O", 0.6646, 0.3959, 0.6946], ["O", 0.6706, 0.355, 0.797], ["O", 0.4266, 0.0036, 0.7796], ["O", 0.3779, 0.3051, 0.2986], ["O", 0.3675, 0.1532, 0.5769], ["Tb", 0.1832, 0.803, 0.7413], ["Tb", 0.2485, 0.0728, 0.2928], ["O", 0.1725, 0.8252, 0.649], ["O", 0.8967, 0.9127, 0.784], ["O", 0.101, 0.2889, 0.3399], ["O", 0.6688, 0.7177, 0.5323], ["O", 0.2009, 0.3056, 0.5709], ["O", 0.3959, 0.1584, 0.4662], ["H", 0.449, 0.7539, 0.2128], ["H", 0.1231, 0.4168, 0.208], ["H", 0.7279, 0.2694, 0.2133], ["H", 0.6026, 0.7771, 0.2844], ["H", 0.5432, 0.8409, 0.9369], ["H", 0.02, 0.6345, 0.8789], ["H", 0.4368, 0.084, 0.9214], ["H", 0.2677, 0.6104, 0.8932]]}, "structure_after_r2scan": {"lattice_angstrom": [[11.424, 0.0, 0.0], [-5.712, 9.894, 0.0], [0.0, 0.0, 25.606]], "sites_fractional": [["W", 0.1966, 0.6987, 0.0677], ["Se", 0.8634, 0.3634, 0.003], ["Se", 0.8656, 0.3652, 0.1332], ["W", 0.3631, 0.0303, 0.0683], ["Se", 0.0294, 0.6975, 0.0025], ["Se", 0.0303, 0.6975, 0.1335], ["W", 0.1963, 0.197, 0.0686], ["Se", 0.8632, 0.8637, 0.003], ["Se", 0.8634, 0.8639, 0.1338], ["W", 0.3643, 0.53, 0.0684], ["Se", 0.0298, 0.1964, 0.0029], ["Se", 0.0292, 0.1965, 0.1336], ["W", 0.5295, 0.8628, 0.0684], ["Se", 0.1975, 0.531, 0.0029], ["Se", 0.1979, 0.5329, 0.1322], ["W", 0.5302, 0.3648, 0.0688], ["Se", 0.1967, 0.0307, 0.0031], ["Se", 0.1966, 0.0302, 0.1339], ["W", 0.6974, 0.6964, 0.0685], ["Se", 0.3633, 0.3631, 0.0032], ["Se", 0.3629, 0.3638, 0.1341], ["W", 0.863, 0.0303, 0.0684], ["Se", 0.5306, 0.6948, 0.0037], ["Se", 0.5308, 0.6969, 0.1337], ["W", 0.6974, 0.1971, 0.0688], ["Se", 0.3632, 0.8647, 0.0029], ["Se", 0.3633, 0.8637, 0.1335], ["W", 0.8637, 0.5309, 0.0681], ["Se", 0.5312, 0.1985, 0.0041], ["Se", 0.5294, 0.1971, 0.1337], ["W", 0.0299, 0.8638, 0.0683], ["Se", 0.6968, 0.53, 0.0029], ["Se", 0.6975, 0.5305, 0.1341], ["W", 0.0305, 0.3633, 0.068], ["Se", 0.6964, 0.0308, 0.0034], ["Se", 0.6954, 0.0288, 0.134], ["Tb", 0.5685, 0.9904, 0.2751], ["Tb", 0.5304, 0.4399, 0.7593], ["O", 0.2866, 0.694, 0.7156], ["O", 0.5321, 0.4536, 0.5828], ["O", 0.7807, 0.4684, 0.5928], ["O", 0.4063, 0.555, 0.7763], ["Tb", 0.9486, 0.904, 0.6967], ["Tb", 0.7077, 0.5226, 0.5186], ["O", 0.5007, 0.0957, 0.663], ["O", 0.918, 0.5697, 0.8637], ["Tb", 0.4162, 0.3129, 0.405], ["O", 0.8772, 0.2158, 0.6142], ["O", 0.8364, 0.1581, 0.4112], ["Tb", 0.5285, 0.9773, 0.8415], ["O", 0.5387, 0.99, 0.471], ["O", 0.2551, 0.0729, 0.3771], ["Tb", 0.2827, 0.0553, 0.6565], ["O", 0.9432, 0.7163, 0.7359], ["O", 0.6182, 0.7883, 0.4338], ["Tb", 0.1284, 0.6721, 0.4715], ["O", 0.2833, 0.6212, 0.8489], ["Tb", 0.6569, 0.0428, 0.63], ["O", 0.3462, 0.6749, 0.4773], ["O", 0.6406, 0.1746, 0.5641], ["Tb", 0.6589, 0.6365, 0.3774], ["O", 0.6236, 0.4772, 0.4382], ["Tb", 0.5164, 0.673, 0.8428], ["Tb", 0.18, 0.2171, 0.7402], ["O", 0.7008, 0.5023, 0.3321], ["O", 0.8662, 0.8585, 0.397], ["O", 0.1165, 0.835, 0.8227], ["O", 0.2794, 0.6195, 0.3189], ["O", 0.1181, 0.5567, 0.543], ["O", 0.3625, 0.2667, 0.686], ["Tb", 0.886, 0.7339, 0.8139], ["Tb", 0.5903, 0.1844, 0.7397], ["O", 0.3706, 0.5982, 0.5867], ["Tb", 0.8459, 0.3807, 0.8174], ["Tb", 0.7497, 0.1557, 0.4898], ["O", 0.1942, 0.394, 0.6969], ["Tb", 0.0645, 0.8666, 0.3912], ["Tb", 0.737, 0.9574, 0.3726], ["Tb", 0.1001, 0.6302, 0.3419], ["O", 0.989, 0.2734, 0.5097], ["O", 0.6138, 0.7555, 0.3216], ["O", 0.6579, 0.613, 0.8167], ["O", 0.248, 0.8102, 0.4049], ["Tb", 0.9272, 0.264, 0.2939], ["O", 0.4323, 0.0736, 0.2856], ["O", 0.341, 0.2589, 0.7978], ["Tb", 0.284, 0.4302, 0.3068], ["O", 0.1319, 0.5138, 0.4199], ["O", 0.2121, 0.8324, 0.5404], ["O", 0.7714, 0.9911, 0.533], ["O", 0.5452, 0.8413, 0.9006], ["O", 0.8055, 0.3868, 0.4851], ["O", 0.0319, 0.2777, 0.7864], ["O", 0.5272, 0.9274, 0.357], ["O", 0.5294, 0.5703, 0.6863], ["O", 0.5857, 0.8513, 0.7917], ["O", 0.0746, 0.0137, 0.6228], ["Tb", 0.3487, 0.4182, 0.6345], ["Tb", 0.2733, 0.0496, 0.8218], ["O", 0.7124, 0.2336, 0.2507], ["Tb", 0.8352, 0.0693, 0.7741], ["O", 0.7498, 0.1523, 0.7123], ["O", 0.4073, 0.0537, 0.8877], ["O", 0.1656, 0.0056, 0.7337], ["O", 0.0187, 0.5034, 0.6406], ["O", 0.4265, 0.511, 0.376], ["O", 0.7777, 0.0521, 0.2958], ["O", 0.9057, 0.7133, 0.5079], ["Tb", 0.2416, 0.6976, 0.6095], ["O", 0.4896, 0.8061, 0.2297], ["Tb", 0.7866, 0.4286, 0.3997], ["O", 0.9755, 0.4784, 0.7491], ["O", 0.6667, 0.858, 0.6611], ["Tb", 0.0577, 0.3012, 0.4221], ["Tb", 0.4259, 0.0186, 0.5359], ["Tb", 0.5334, 0.7982, 0.5176], ["O", 0.4653, 0.8798, 0.586], ["Tb", 0.4307, 0.0269, 0.4013], ["Tb", 0.1923, 0.5071, 0.7713], ["Tb", 0.9696, 0.3137, 0.6898], ["O", 0.9217, 0.4225, 0.3358], ["O", 0.9707, 0.6448, 0.4062], ["Tb", 0.8716, 0.5531, 0.6753], ["Tb", 0.4042, 0.7044, 0.392], ["O", 0.5749, 0.2439, 0.3744], ["Tb", 0.0348, 0.8339, 0.5752], ["O", 0.8596, 0.7326, 0.6347], ["O", 0.1133, 0.3723, 0.2424], ["O", 0.2536, 0.3167, 0.4582], ["Tb", 0.2487, 0.17, 0.5165], ["O", 0.7171, 0.1482, 0.8217], ["Tb", 0.2423, 0.4715, 0.5176], ["Tb", 0.5753, 0.3007, 0.6167], ["O", 0.9688, 0.1081, 0.7027], ["Tb", 0.5806, 0.3086, 0.2949], ["Tb", 0.4976, 0.7338, 0.7185], ["Tb", 0.9824, 0.1254, 0.5748], ["Tb", 0.9155, 0.3963, 0.5652], ["Tb", 0.8295, 0.8551, 0.4841], ["O", 0.0381, 0.9996, 0.5155], ["O", 0.1044, 0.8374, 0.3135], ["Tb", 0.6519, 0.6785, 0.6179], ["O", 0.6632, 0.3867, 0.6943], ["O", 0.6599, 0.3576, 0.7955], ["O", 0.4024, 0.9965, 0.778], ["O", 0.3788, 0.2932, 0.3025], ["O", 0.3648, 0.1468, 0.58], ["Tb", 0.1702, 0.799, 0.7413], ["Tb", 0.2452, 0.0597, 0.2949], ["O", 0.16, 0.8216, 0.6522], ["O", 0.8889, 0.9131, 0.7832], ["O", 0.0989, 0.2731, 0.3401], ["O", 0.6628, 0.7022, 0.532], ["O", 0.2009, 0.2955, 0.572], ["O", 0.3953, 0.1455, 0.4687], ["H", 0.4021, 0.7313, 0.2387], ["H", 0.1264, 0.4376, 0.2159], ["H", 0.7293, 0.2569, 0.2142], ["H", 0.5825, 0.7554, 0.2865], ["H", 0.4882, 0.8222, 0.9307], ["H", 0.0126, 0.6355, 0.8686], ["H", 0.4522, 0.1294, 0.911], ["H", 0.2434, 0.6421, 0.878]]}, "definitions": "The barrier for holes is the channel's valence edge less the insulator's, and that for electrons is the insulator's conduction edge less the channel's. By our own rule, the glass's valence edge passes over one filled level for every 20 anions, which in oxides usually puts it 0.2 to 0.7 eV under the highest, and with nitrogen can put it further. Its conduction edge passes over up to as many empty levels that are spread over fewer than ten atoms.", "run_times": ["r²SCAN and HSE06 on the channel in our DFT code, 2 runs (3 to 12 atoms): 24 to 45 s each on 16 vCPUs (AMD EPYC, Intel Xeon).", "melt, quench and vibrations of the glass with PET-MAD, 6 runs (95 atoms): 2,027 to 2,539 s each on 4 vCPUs (AMD EPYC).", "r²SCAN relaxation of the glass in our DFT code, 6 runs (95 atoms): 109 to 561 s each on 16 vCPUs (AMD EPYC, Intel Xeon).", "levels of the glass in our DFT code, once with HSE06 and twice with dielectric-dependent PBE0, 6 runs (95 atoms): 208 to 405 s each on 16 vCPUs (AMD EPYC).", "melt and quench of the film with PET-MAD, 16 runs (127 atoms): 1,798 to 2,448 s each on 4 vCPUs (AMD EPYC).", "relaxation of the sheet on the film with PET-MAD and D3, 16 runs (163 atoms): 345 to 627 s each on 4 vCPUs (AMD EPYC).", "r²SCAN+rVV10 relaxation of the stack in our DFT code, 16 runs (163 atoms): 105 to 261 s each on 16 vCPUs (AMD EPYC, Intel Xeon)."]}